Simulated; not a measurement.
{"formula": "PuPt2", "space_group": "Fd-3m", "property": "electric field gradients and quadrupole couplings", "method": {"name": "r²SCAN", "program": "dft", "known_error": "These runs use the DFT code's usual PAW data, as the ground state did."}, "notes": ["The gradients are for atoms at rest. Vzz is the tensor's principal value of largest size.", "Spin–orbit coupling is left out, which can move the gradients at and beside Pu and Pt. In our tests it moved some heavy elements' by next to nothing, and Bi's in Bi₂Se₃ by over half.", "We haven't compared a gradient at Pt with measurement, so the known error doesn't cover it.", "The remaining notes are on the crystal's structure and ground state.", "A partly filled 5f shell has several states in r²SCAN, and a calculation can end in one that is up to 0.1 eV per atom above the lowest, with another gap and another ranking of the magnetic orders. In our tests, r²SCAN's volumes for metals with moments on plutonium ran from 6% too small to 10% too large.", "The ground state's moments on plutonium are the spins alone, without the orbital moments that spin–orbit coupling brings. The real moments on plutonium, and their order, may be quite different, and in many such metals they vanish.", "DFT can miss strong correlation in the 5f bands of plutonium, so the real states at the Fermi level may be quite different.", "r²SCAN can give a metal moments that are too large, or that the real one lacks, and can choose the wrong order."], "caution": "The crystal's structure or ground state is in some doubt; see the notes after the results.", "values": {"sites": {"Pu": {"Vzz_1e21_V_per_m2": null}, "Pt": {"Vzz_1e21_V_per_m2": -23.9, "asymmetry": 0.08, "Vzz_axis": "along ⟨111⟩"}}}, "structure": {"origin_choice": 2, "cell": {"a": 7.703}, "sites": [["Pu", "8a", 0.125, 0.125, 0.125], ["Pt", "16d", 0.5, 0.5, 0.5]], "relaxed_in": "r²SCAN", "starting_structure": "a measured one from the Crystallography Open Database"}, "ground_state": {"method": "r²SCAN", "program": "dft", "energy_above_hull_meV_per_atom": 0, "magnetic_order": "ferromagnetic", "kind_of_order_is_decided_in_this_method": false}, "notes_on_the_results": {"notes": ["In 10²¹ V/m², Vzz comes out as −13.2 (asymmetry 0.78) at Pu. That isn't given as a value, since the f shell may be partly filled, and this calculation can't be relied on for which of its orbitals are filled.", "Among the atoms of Pt, Vzz lies along 4 different directions.", "By Löwdin's projections in the DFT code, Pt's d orbitals hold 8.89 electrons, and dxy + dx²−y² − (dxz + dyz)/2 − dz² is +0.08, with z along the axis of Vzz. These counts move charge from anions to cations, so they compare only between sites with like neighbours, and to about 0.03 electron. A positive imbalance makes Vzz more positive, but uneven p orbitals, which aren't counted, often outweigh it.", "The gradient at Pt is what is left of large parts that cancel.", "The gradients are those of the magnetic state, whose order, uneven filling of the orbitals or slight distortion can give a site a gradient or an asymmetry that the structure's symmetry forbids. Where it makes a site's atoms differ, the largest is given. Vzz runs from −23.9 to −22.6 at Pt.", "The remaining notes are on the crystal's structure and ground state.", "The magnetic order is undecided, since an order that lay near or below parallel spins in rougher runs has no final run on this structure.", "A distortion to a lower symmetry strains the crystal by up to 0.5% and shifts atoms by up to 0.03 Å, which is averaged out in the structure that is given."]}, "run_times": {"this_property": ["r²SCAN single point with electric field gradients, 3 runs (12 atoms, 810 k-points, spin-polarised): 1.8 to 3.5 min each on 16 vCPUs (Intel Xeon), summing to 8.7 min.", "r²SCAN search for the lowest filling of the orbitals with electric field gradients (12 atoms, 810 k-points, spin-polarised): 13 min on 16 vCPUs (Intel Xeon).", "r²SCAN single point with electric field gradients on a coarser k-mesh as a check, 3 runs (12 atoms, 392 k-points, spin-polarised): 68 to 94 s each on 16 vCPUs (Intel Xeon), summing to 4.0 min.", "r²SCAN search for the lowest filling of the orbitals with electric field gradients on a coarser k-mesh as a check (12 atoms, 392 k-points, spin-polarised): 3.4 min on 16 vCPUs (Intel Xeon).", "r²SCAN single point (12 atoms, 512 k-points, spin-polarised): 2.2 min on 16 vCPUs (Intel Xeon).", "Together these used 8.3 vCPU-hours."]}}